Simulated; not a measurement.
{"formula": "Tl4PbTe3", "space_group": "I4/mcm", "property": "an insulator's quasiparticle gap, with spin–orbit coupling", "method": {"name": "G₀W₀ with spin–orbit coupling, starting from the crystal as relaxed in r²SCAN+rVV10", "program": "dft", "run_in": "G₀W₀ with spin–orbit coupling", "as_run": ["G₀W₀ from r²SCAN, by the DFT code, on the structure that r²SCAN+rVV10 relaxed in the DFT code, with the screening's full dependence on frequency and without phonons."], "in_general": "One step of many-body perturbation theory corrects the band edges, usually r²SCAN's. With elements beyond Ni, each then moves as spin–orbit coupling moves it in r²SCAN. Excitons and phonons are left out. On 23 heavy-atom crystals it missed measured gaps by 0.2 eV on average and 0.9 at worst, mostly too wide. Beyond those, CsF's was 0.8 too narrow. Copper's filled d levels make gaps about 1 eV too narrow, probably partly because our basis is incomplete. The DFT code calculates the quasiparticle levels, and r²SCAN's with and without the coupling. Our own scripts extrapolate the first in plane waves and k-points, interpolate them onto the crystal's denser bands, and add the coupling's effect."}, "structure": {"cell": {"a": 8.87, "c": 13.137}, "sites": [["Tl", "16l", 0.146, 0.646, 0.1605], ["Pb", "4c", 0, 0, 0], ["Te", "4a", 0, 0, 0.25], ["Te", "8h", 0.3356, 0.8356, 0]], "relaxed_in": "r²SCAN+rVV10", "starting_structure": "a measured one from the Crystallography Open Database"}, "values": {"band_gap_by_G₀W₀_plus_r²SCAN's_shift_by_spin–orbit_coupling_in_eV": null, "least_direct_gap_by_G₀W₀_plus_r²SCAN's_shift_by_spin–orbit_coupling_in_eV": null, "excess_of_the_least_direct_gap_over_the_band_gap_by_G₀W₀_plus_r²SCAN's_shift_by_spin–orbit_coupling_in_eV": null}, "notes_on_the_results": {"notes": ["G₀W₀ from r²SCAN, by the DFT code, on the structure that r²SCAN+rVV10 relaxed in the DFT code, with the screening's full dependence on frequency and without phonons.", "Band gap by G₀W₀, without spin–orbit coupling: 0.62 eV, direct, at Γ.", "The gap with the coupling isn't given as a value. The coupling leaves r²SCAN with a least direct gap of 0.09 eV, too narrow to rule out an inversion of the bands. Adding its shifts all the same would leave 0.32 eV, which may be far out and doesn't count as a result. If the bands are inverted, the shifts go to the wrong states, and that figure is too wide by about twice r²SCAN's inverted gap.", "In r²SCAN without rVV10, G₀W₀'s two edge states lie 0.39 eV apart. With bare exact exchange in place of r²SCAN's exchange and correlation they would lie 3.9 eV apart, so screening takes back 3.3 eV. The quasiparticles' weights Z are 0.77 at the top and 0.79 at the bottom.", "Convergence: 27 k-points, with the screening and the empty bands cut off at 100 eV, give an unconverged 0.44 eV. Extrapolating the mesh, from 16 and 27 points, changes that by +0.01 eV. Extrapolating the basis, by runs with harder PAW files and cutoffs of up to 260 eV on a coarser mesh, and by a remainder that is fitted to higher cutoffs in small cells, changes it by +0.16 eV. The numerical error is about ±0.06 eV, mostly from the basis."], "on_the_method": {"caveats": ["The numerical error is about ±0.06 eV, mostly from the basis."]}}, "run_times": {"this_calculation": ["G₀W₀@r²SCAN quasiparticle energies with their ground state, 2 runs (16 atoms): 22 s (16 k-points, 1,287 bands, 100 eV screening cutoff) and 40 s (1 k-point, 2,641 bands, 165 eV screening cutoff) on 16 vCPUs (AMD EPYC).", "G₀W₀@r²SCAN quasiparticle energies with their ground state, 2 runs (16 atoms): 54 s (3×3×3 k-mesh, 1,287 bands, 100 eV screening cutoff) and 5.1 min (1 k-point, 5,073 bands, 260 eV screening cutoff) on 60 vCPUs (Intel Xeon).", "G₀W₀@r²SCAN quasiparticle energies with their ground state, 2 runs (16 atoms, 1 k-point): 20 s (1,287 bands, 100 eV screening cutoff) and 40 s (1,416 bands, 105 eV screening cutoff) on 4 vCPUs (Intel Xeon).", "r²SCAN+rVV10 single point with band energies (16 atoms, 75 k-points, bands at 7 k-points): 7 s on 16 vCPUs (AMD EPYC).", "r²SCAN+rVV10 single point with band energies (16 atoms, 75 k-points, bands at 2 k-points): 18 s on 4 vCPUs (Intel Xeon).", "r²SCAN single point, 2 runs (16 atoms): 7 s (16 k-points) and 11 s (75 k-points) on 4 vCPUs (AMD EPYC).", "r²SCAN single point with band energies (16 atoms, 75 k-points, bands at 34 k-points): 10 s on 16 vCPUs (AMD EPYC).", "r²SCAN single point with band energies, 3 runs (16 atoms): from 11 s (3×3×3 k-mesh, bands at 7 k-points) to 20 s (75 k-points, bands at 3 k-points) on 4 vCPUs, summing to 43 s.", "r²SCAN+SOC single point with band energies, 2 runs (16 atoms, 3×3×3 k-mesh): 16 s (bands at 7 k-points) and 24 s (with a search for the band edges over many further k-points) on 16 vCPUs (AMD EPYC).", "Together these used 6.7 vCPU-hours."]}}